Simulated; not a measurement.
{"formula": "ZnSn2O5", "space_group": "Cmcm", "property": "surface energy and band edges", "of": {"face": "(1 0 0)", "termination": "ZnSn2O5, with ZnSn2O5 at 1.97 Å beneath it as cut"}, "method": {"name": "r²SCAN on a slab, with HSE06 for the band edges that are marked so", "program": "dft", "known_error": "In our tests on ten faces, ionisation energies were on average 0.4 eV off in HSE06 and 0.8 in r²SCAN, and up to 1.1 and 1.7 too low (MgO), and seven faces' affinities 0.3 and 0.4 eV off on average, and up to 0.9 and 1.2; the surface energy is untested."}, "notes": ["The cut breaks 7.5 Sn–O (2.05 Å) and 3.8 Zn–O (2.19 Å) bonds per nm², for the two new faces together.", "The slab is bare and stoichiometric. A learned potential (PET-OMat) chose its cut and starting positions, from which r²SCAN relaxed it, with its middle held. A reconstruction may have been missed.", "The values leave out spin–orbit coupling.", "The remaining notes are on the crystal's structure and ground state.", "The gap of an oxide of Zn, Cd, In or tetravalent Sn in r²SCAN is often half the real one."], "caution": "Some of these results are doubtful; see the notes after them.", "values": {"surface_energy_J_per_m2": 0.96, "ionisation_energy_eV": 6.28, "electron_affinity_eV": 4.66, "ionisation_energy_hse06_eV": 7.07, "electron_affinity_hse06_eV": 4.33, "gap_at_face_eV": 1.63, "tensile_surface_stress_averaged_over_directions_N_per_m": 1.7, "outer_atoms_move_out_from_slab_middle_A": {"O": {"least": 0.02, "greatest": 0.18}, "Sn": -0.06, "Zn": -0.16}}, "structure": {"cell": {"a": 3.937, "b": 10.326, "c": 10.28}, "sites": [["Zn", "4c", 0, 0.1823, 0.25], ["Sn", "8f", 0, 0.1368, 0.567], ["O", "4c", 0, 0.7752, 0.25], ["O", "8f", 0, 0.0513, 0.1135], ["O", "8f", 0, 0.3076, 0.06]], "relaxed_in": "r²SCAN", "starting_structure": "a calculated one from the Alexandria database", "slab": {"atoms": 144, "thickness_A": 17.7, "surface_cell": {"a": 10.28, "b": 10.33, "gamma": 90.0}}}, "ground_state": {"method": "r²SCAN", "program": "dft", "energy_above_hull_meV_per_atom": 85, "magnetic_order": "none"}, "notes_on_the_results": {"notes": ["The surface stress isn't converged with thickness: a thinner slab gives 1.4 N/m."]}, "run_times": {"this_property": ["The learned potential PET-OMat, first guess at the structure, which DFT may not use (16 atoms): 12 s on 4 vCPUs (AMD EPYC).", "The learned potential PET-OMat, screening and relaxations of candidate slabs, 3 runs (at most 128 atoms): from 37 s (1 face) to 6.4 min (15 faces) on 16 vCPUs (Intel Xeon), summing to 7.8 min.", "r²SCAN relaxation in a fixed cell, 7 runs (cell with vacuum): from 18 s (32 atoms, 9 k-points, 5 steps) to 2.3 min (144 atoms, 4 k-points, 9 steps) on 16 vCPUs, summing to 5.1 min.", "r²SCAN relaxation in a fixed cell (16 atoms, 15 k-points, cell with vacuum, 5 steps): 27 s on 4 vCPUs (AMD EPYC).", "r²SCAN single point, 8 runs (cell with vacuum): from 14 s (32 atoms, 36 k-points) to 45 s (144 atoms, 4 k-points) on 16 vCPUs (AMD EPYC), summing to 3.5 min.", "r²SCAN single point, 9 runs: from 9 s (16 atoms, 108 k-points) to 47 s (32 atoms, 12 k-points, cell with vacuum) on 4 vCPUs (AMD EPYC), summing to 3.5 min.", "r²SCAN single point with band energies, 4 runs (cell with vacuum): from 36 s (32 atoms, 36 k-points, bands at 43 k-points) to 95 s (144 atoms, 4 k-points, bands at 12 k-points) on 16 vCPUs (AMD EPYC), summing to 4.5 min.", "r²SCAN single point with band energies, 2 runs (16 atoms, bands at 1 k-point): 9 s (81 k-points) and 9 s (48 k-points) on 4 vCPUs (AMD EPYC).", "HSE06 single point with band energies (16 atoms, 81 k-points, bands at 3 k-points): 44 s on 16 vCPUs (AMD EPYC).", "HSE06 single point, 4 runs (cell with vacuum): from 25 s (16 atoms, 16 k-points) to 3.8 min (96 atoms, 4 k-points) on 16 vCPUs (AMD EPYC), summing to 6.3 min.", "Together these used 7.7 vCPU-hours.", "These runs were for 4 cuts of its faces together."]}}